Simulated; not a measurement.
{"formula": "Ba2AgNpSe5", "space_group": "Cmc2_1", "property": "relaxed structure and formation energy", "method": {"name": "r²SCAN+rVV10", "program": "dft", "known_error": "On compounds of Pa to Cm in our tests, with or without rVV10, it missed over 50 measured formation enthalpies by 0.07 to 0.08 eV per atom and 147 volumes by 2.2% on average. Its competing phases and elements may have used any of our builds."}, "notes": ["A learned potential took the relaxation's first steps, and DFT finished it. No distortion of lower symmetry was looked for, except any that an order of spins or orbitals brings, so the crystal may be unstable against one.", "The values with spin–orbit coupling rest on a further run, with no atom moved and the spins started along c. All the others leave it out. With Pa to Cm we haven't tested the coupling's effect on the formation energy against measurement, and it can differ much between functionals and between programs.", "In our tests the cohesive energies of 22 transition metals missed by 0.4 eV per atom on average, and a compound carries its elements' errors in proportion.", "In our tests the cohesive energies of Th to Cm missed by up to 1 eV per atom.", "A label such as Ba1 counts that element's sites, in the structure's order.", "Our list of phases has no other structure of this formula, so none was compared.", "A partly filled 5f shell has several states in r²SCAN, and a calculation can end in one that is up to 0.1 eV per atom above the lowest, with another gap and another ranking of the magnetic orders.", "The moments on neptunium are the spins alone, without the orbital moment, which opposes the spin and is usually as large or larger. The real moments on neptunium, and their order, may be quite different, or they may vanish.", "Neptunium has no stable isotope, so this crystal is radioactive.", "r²SCAN+rVV10 can choose the wrong magnetic order, or give one to a crystal that really has none."], "caution": "Some of these results are doubtful; see the notes after them.", "values": {"formation_energy_eV_per_atom": -1.614, "energy_above_hull_meV_per_atom": 43, "cohesive_energy_eV_per_atom": 4.51, "band_gap_eV": 0.25, "gap_is_direct": false, "least_direct_gap_eV": 0.34, "density_g_per_cm3": 6.45, "volume_Å3_per_atom": 29.01, "magnetic_order": "antiferromagnetic", "kind_of_order_is_decided_in_this_method": true, "net_moment_μB_per_formula_unit": 0.0, "formation_energy_with_spin_orbit_eV_per_atom": -1.618, "band_gap_with_spin_orbit_eV": 0.19, "dimensions_of_bonding": 3, "is_polar": true, "nearest_neighbours_Å": {"Ag–Se": 2.56, "Np–Se": 2.69, "Ba–Se": 3.15}, "neighbours": {"Ag": "4 Se (1 at 2.56, 2 at 2.61 and 1 at 2.69 Å) [AgSe₄, with angles of 100, 102, 112 and 119°]", "Ba1 and Ba2": "8 Se at 3.15 to 3.80 Å [more Se from 4.39 Å]", "Np": "6 Se at 2.69 to 2.88 Å [NpSe₆ octahedron, angles 82 to 99°]", "Se1": "1 Ag at 2.56 Å and 4 Ba (2 at 3.15 and 2 at 3.18 Å)", "Se2": "1 Np at 2.72 Å and 4 Ba at 3.33 Å", "Se3": "1 Ag at 2.69 Å, 2 Np at 2.88 Å and 3 Ba (1 at 3.38 and 2 at 3.55 Å)", "Se4": "2 Np at 2.84 Å (99° apart) and 3 Ba (1 at 3.35 and 2 at 3.42 Å)", "Se5": "2 Ag at 2.61 Å, 1 Np at 2.69 Å and 2 Ba at 3.70 and 3.80 Å"}, "shortest_distances_of_other_pairs_Å": {"Ag–Np": 3.54, "Ag–Ba": 3.95}, "lowest_mixture_of_other_formulas": [{"formula": "BaNpSe3", "space_group": "Pnma", "share_of_atoms": 0.509, "formation_energy_eV_per_atom": -1.966, "structure_is_from": "Alexandria"}, {"formula": "BaAg2Se2", "space_group": "Pnma", "share_of_atoms": 0.278, "formation_energy_eV_per_atom": -1.047, "structure_is_by_analogy": true}, {"formula": "BaSe3", "space_group": "P-42_1m", "share_of_atoms": 0.111, "formation_energy_eV_per_atom": -1.266, "structure_is_from": "the Materials Project"}, {"formula": "Ba4NpSe6", "space_group": "R-3c", "share_of_atoms": 0.102, "formation_energy_eV_per_atom": -2.209, "structure_is_by_analogy": true}], "energy_above_that_mixture_meV_per_atom": 43}, "structure": {"cell": {"a": 4.311, "b": 18.437, "c": 13.139}, "sites": [["Ag", "4a", 0, 0.0606, 0], ["Ba", "4a", 0, 0.3796, 0.1136], ["Ba", "4a", 0, 0.3856, 0.74], ["Np", "4a", 0, 0.2994, 0.4165], ["Se", "4a", 0, 0.003, 0.6731], ["Se", "4a", 0, 0.152, 0.4254], ["Se", "4a", 0, 0.1999, 0.0619], ["Se", "4a", 0, 0.2059, 0.7759], ["Se", "4a", 0, 0.4441, 0.3887]], "relaxed_in": "r²SCAN+rVV10", "before_relaxation": {"source": "a calculated one from the Alexandria database", "space_group": "Cmc2_1", "cell": {"a": 4.337, "b": 18.903, "c": 13.292}, "sites": [["Ag", "4a", 0, 0.0642, 0], ["Ba", "4a", 0, 0.3797, 0.1176], ["Ba", "4a", 0, 0.3871, 0.742], ["Np", "4a", 0, 0.2963, 0.4179], ["Se", "4a", 0, 0.002, 0.6708], ["Se", "4a", 0, 0.1517, 0.4274], ["Se", "4a", 0, 0.2021, 0.0593], ["Se", "4a", 0, 0.2094, 0.78], ["Se", "4a", 0, 0.4367, 0.3861]]}}, "notes_on_the_results": {"notes": ["The hull is built from a list of measured and predicted phases of these elements, in the same method. Most of those were relaxed by a learned potential and then loosely by DFT, which in a few left the potential's cell as it was. Where a further search of such a phase's structure and magnetic order ended lower and lowers the hull, that result counts.", "Through its 4 Se, Ag shares edges with 2 Ba and 2 Np, and corners with 2 Ag (Ag–Se–Ag 112°) and 7 Ba. Through its 8 Se, Ba1 shares faces with 3 Ba and 1 Np, edges with 3 Ba and 2 Np, and corners with 5 Ag, 4 Ba and 2 Np. Through its 8 Se, Ba2 shares faces with 3 Ba, edges with 2 Ag, 3 Ba and 3 Np, and corners with 2 Ag, 4 Ba and 3 Np. Through its 6 Se, Np shares a face with 1 Ba, edges with 2 Ag, 5 Ba and 2 Np, and corners with 5 Ba.", "The formation energy is relative to fcc Ag, bcc Ba, α-Np and trigonal Se.", "The band gap is indirect, from the zone-boundary point k = (0, 1, 0) to the zone-boundary point k = (0.5, 0.5, 0.5). The least direct gap lies at the zone-boundary point k = (0, 1, 0). r²SCAN puts the filled 5f levels of neptunium too high and the empty ones too low, so the real gap may be much wider than r²SCAN's. Here k is in the reciprocal axes of the conventional cell.", "Spin–orbit coupling changes the gap by at most a third, and on average narrows the direct gaps by under a third of the least one, so the bands are taken not to be inverted by it. Its band edges weren't searched for again with spin–orbit coupling, so its gap with that may be too wide."]}, "run_times": {"relaxation_and_ground_state": ["The learned potential PET-OMat, first guess at the structure, which DFT may not use (18 atoms): 8 s on 4 vCPUs (AMD EPYC).", "r²SCAN+rVV10 single point, 3 runs (18 atoms): from 2.1 min (24 k-points, light settings) to 4.7 min (24 k-points, spin-polarised, light settings) on 4 vCPUs (Intel Xeon), summing to 11 min.", "r²SCAN+rVV10 single point, 9 runs (spin-polarised): from 83 s (18 atoms, 48 k-points, light settings) to 6.0 min (18 atoms, 80 k-points) on 16 vCPUs (Intel Xeon), summing to 32 min.", "r²SCAN+rVV10 relaxation, 2 runs (18 atoms, 40 k-points, spin-polarised): 8.2 min (5 steps) and 22 min (8 steps) on 16 vCPUs (Intel Xeon).", "r²SCAN+rVV10 single point with band energies, 3 runs (18 atoms, spin-polarised): from 2.9 min (24 k-points, bands at 11 k-points) to 7.1 min (80 k-points, bands at 27 k-points) on 16 vCPUs (Intel Xeon), summing to 17 min.", "r²SCAN+rVV10+SOC single point with band energies (18 atoms, 24 k-points, bands at 11 k-points): 15 min on 16 vCPUs (Intel Xeon).", "Together these used 26 vCPU-hours."]}}